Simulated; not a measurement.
{"kind": "the pinning of a ferroelectric domain wall by a point defect", "material": "AlN", "phase": "wurtzite (P6₃mc), whose non-polar parent has flat hexagonal layers. That phase is assumed, and needn't be the stable one, nor switch in practice", "condition": "on its own relaxed lattice", "wall": "180° wall on (10-10), the zigzag inversion boundary IDB*", "defect": "Si in place of Al paired with C in place of N, neutral", "site": "at (0.333, 0.667, 0) and (−0.333, 0.333, 0) of the non-polar parent's cell", "method": "Plane-wave PAW DFT at 0 K, with no applied field and no zero-point energy, in our DFT code, whose builds are named with the runs below. The main method is r²SCAN+rVV10, on whose forces the structures were relaxed. The periodic cell has 216 sites and two walls, and is 24 Å long. Its vectors are held at the clean cell's, midway through a step. The defect repeats every 9.3 Å along the wall, one to 93 Å², and every energy is for that area. One wall was put at 4 places, 2.7 Å apart. At each, the defect began on its own site, wherever the switching had carried that, and its diffusion wasn't searched. Deep in a domain the defect lies 8.1 Å or more from either wall. Each time DFT relaxed it, the learned potential PET-MAD then relaxed 11 shaken copies, and DFT tried the lowest other forms that it found, and those from the wall's other places, if any. A wall's stated distance leaves out any slide or lean of under a fifth of a step. At its lowest place, the host's moves and any empty site count from a clean cell whose wall lies only about there, which can shift them by 0.1 Å or more. A climbing elastic band joins each place to the next. It began on the clean wall's path, and on another too where PET-MAD found a lower one from other orders of the moving rows. The wall was held flat, so that all the rows of atoms in one plane reverse together, and PET-MAD proposed the band's steps. A wall that moves row by row meets lower barriers. The values in r²SCAN, PBEsol, LDA and HSE06 are single points on the main method's structures, stretched to each one's own lattice, which tend to agree better than separate relaxations would. Our DFT code's energies are on a shifted 2×2×1 k-mesh, at a cutoff of 540 eV (510 in HSE06). Its search for lower electronic states was on for each of those points, which were closed shells, without spin.", "numerical_checks": "For 55 cases in AlN, GaN and ZnO, a cell of 1.5 or 2 times the area, with longer columns, changed 54 bindings by 0.012 eV on average (7% of their mean size, and 0.15 eV at most, though some under 0.04 eV rose by half or more), and one by 0.22 eV, or 46% (GaN's N vacancy with a charge of +3, which took another form in the wider cell). But the barrier through the defect, less the clean wall's, fell in 46 of the 47 that have one, on average by about 100% of its mean size, and in nine enough to change its sign. For three defects in PbTiO₃, at 2.25 times the area, those two changes were 27% and 87%. For six at HfO₂'s Pbca wall, at twice the area, they were 7% and 104%, and for a charged vacancy the second changed sign. At another of HfO₂'s (010) walls three bindings fell by 8 to 38%, most for a charged vacancy that had held the wall partway through a step. So barriers, and such bindings, hold only for the cell that is named. Other walls of fluorites, and the niobates, hadn't been compared so. In 16 cases VASP's bindings on the same structures differed by 4% on average. Three times as many shaken copies changed none of 15 defects in AlN, HfO₂ and PbTiO₃ by over 1 meV, but shakes can miss a lower form altogether. Only fluorites can have had such starts, and the method says if they did. ", "series": ["The 180° wall on (10-10), the zigzag inversion boundary IDB*, in AlN, on its own relaxed lattice, with a defect at (0.333, 0.667, 0) and (−0.333, 0.333, 0) of the non-polar parent's cell, in a supercell of 216 sites, changing the defect"], "lab_check": "No measured barrier or binding energy was found, nor any directly measured wall energy, so those are unchecked. The main method met five of six marks on walls' structure and gap, which were set beforehand. At GaN's (10-10) wall one domain's Ga layers lie 7.5 pm along c from the other's N layers, against a measured 8 ± 1 (7% less), and the wall expands by 4.7 pm, against 0 ± 4, which is the miss (1.7% of the planes' spacing; Labat et al., doi:10.1021/acsnano.5b03857). That plane is lower than (11-20), as is seen. The gap there is unchanged within 0.4%, where luminescence suggests a fall of 0.55% (arXiv:1607.04036). That met its mark only barely, so small changes of a gap shouldn't be trusted. In GaN with 31% Sc, the steps between facing columns are 2% larger for the metals, and 15% smaller for N, than those imaged in a film that its authors modelled at that share (arXiv:2312.08645).", "frame": "The wall lies in the xy plane, with the domain A above it and B below, and a step moves it upwards, so that B grows. From the non-polar parent, A's cations are shifted against its anions towards +x, and B's towards −x, and at a 90° wall both towards +z as well. A row is a line of atoms along x.", "meanings": "The binding energy is how far the lowest of the wall's places lies below the defect deep in the domain that it prefers. It's about zero or negative for a defect that repels the wall. The highest climb is the largest rise from any place to a later one as the wall passes, where steps beyond those calculated are taken to have the clean barrier.", "binding_energy_eV": {"r²SCAN+rVV10": 0.054, "r²SCAN": 0.054, "PBEsol": 0.055, "LDA": 0.055, "HSE06": 0.057}, "energy_deep_in_B_less_that_deep_in_A_eV": {"r²SCAN+rVV10": 0.0, "r²SCAN": 0.0, "PBEsol": 0.0, "LDA": 0.0, "HSE06": 0.0}, "clean_wall's_barrier_eV": {"r²SCAN+rVV10": 3.109, "r²SCAN": 3.11, "PBEsol": 2.868, "LDA": 2.976, "HSE06": 3.071}, "highest_climb_to_pass_the_defect_upwards_and_downwards_eV": {"r²SCAN+rVV10": [3.414, 3.468], "r²SCAN": [3.416, 3.47], "PBEsol": [3.176, 3.231], "LDA": [3.289, 3.344], "HSE06": [3.42, 3.478]}, "agreement": "The methods agree on the sign of the defect's binding energy to the wall, and span 5% of the largest value. The methods agree on the sign of the highest climb to pass the defect, in the harder direction, less the clean wall's barrier, and span 12% of the largest value.", "as_the_wall_passes": {"states": ["defect deep in A", "wall 2.7 Å below the pair's middle", "top of band 1", "wall 0.0 Å above the pair's middle", "top of band 2", "wall 2.7 Å above the pair's middle", "top of band 3", "wall 5.4 Å above the pair's middle", "defect deep in B"], "energies_eV": {"r²SCAN+rVV10": [0.0, 0.001, 3.043, 0.124, 3.414, -0.054, 3.139, -0.01, 0.0], "r²SCAN": [0.0, 0.001, 3.046, 0.124, 3.416, -0.054, 3.139, -0.01, 0.0], "PBEsol": [0.0, 0.003, 2.804, 0.119, 3.176, -0.055, 2.894, -0.009, 0.0], "LDA": [0.0, 0.002, 2.906, 0.122, 3.289, -0.055, 3.003, -0.009, 0.0], "HSE06": [0.0, 0.002, 3.005, 0.128, 3.42, -0.057, 3.098, -0.01, 0.0]}}, "in_r²SCAN+rVV10": {"clean_wall_energy_mJ_per_m2": 257, "single_domain": {"lattice_Å": {"a": 3.104, "c": 4.973}, "change_of_polarisation_as_the_wall_passes_by_Berry_phases_µC_per_cm2": 269.7}, "deep_in_A": {"Si in place of Al": {"distances_to_the_nearest_counter_ions_Å": [1.78, 1.81, 1.81, 1.81, 3.13], "Bader_charge": 3.08}, "C in place of N": {"distances_to_the_nearest_counter_ions_Å": [1.78, 1.93, 1.93, 1.95, 2.97], "Bader_charge": -3.05}, "from_the_first_part_to_the_second_Å": [-0.55, 0.0, -1.69], "furthest_move_of_a_host_atom": "N, by 0.09 Å"}, "deep_in_B": {"Si in place of Al": {"distances_to_the_nearest_counter_ions_Å": [1.78, 1.81, 1.81, 1.81, 3.13], "Bader_charge": 3.08}, "C in place of N": {"distances_to_the_nearest_counter_ions_Å": [1.78, 1.93, 1.93, 1.94, 2.97], "Bader_charge": -3.05}, "from_the_first_part_to_the_second_Å": [0.56, 0.0, -1.69], "furthest_move_of_a_host_atom": "N, by 0.09 Å"}, "at_the_lowest_of_the_wall's_places": {"Si in place of Al": {"distances_to_the_nearest_counter_ions_Å": [1.78, 1.79, 1.79, 1.8, 3.14], "Bader_charge": 3.1}, "C in place of N": {"distances_to_the_nearest_counter_ions_Å": [1.78, 1.93, 1.93, 1.94, 2.97], "Bader_charge": -3.05}, "from_the_first_part_to_the_second_Å": [0.56, 0.0, -1.69], "furthest_move_of_a_host_atom": "N, by 0.09 Å"}}, "from_the_last_filled_level_to_the_first_empty_one_on_the_k-mesh_deep_in_A_deep_in_B_and_at_the_lowest_place_eV": {"r²SCAN+rVV10": [4.9, 4.9, 4.88], "HSE06": [5.6, 5.6, 5.59], "with_the_walls_and_no_defect": {"r²SCAN+rVV10": 5.5, "HSE06": 6.26}}, "structure_in_r²SCAN+rVV10": {"about": "The atoms within 3.9 Å of the first-named part of the defect at the lowest of the wall's places, in Å from it.", "atoms": ["Si 0.000 0.000 0.000", "C 0.558 0.000 -1.690", "N 0.549 1.470 0.869", "N 0.549 -1.470 0.869", "N -1.800 0.000 0.047", "Al -2.411 0.000 -1.806", "Al -2.449 1.564 0.886", "Al -2.449 -1.564 0.886", "Al 2.515 -1.531 0.863", "Al 2.515 1.531 0.863", "Al 2.498 0.000 -1.783", "Al 0.006 1.562 -2.674", "Al 0.006 -1.562 -2.674", "Al 0.013 3.098 -0.008", "Al 0.013 -3.098 -0.008", "N 3.138 0.000 0.021", "Al 0.676 -1.540 2.767", "Al 0.676 1.541 2.767", "N -1.870 -3.103 0.005", "N -1.870 3.103 0.005", "N 0.097 0.000 3.638", "N 0.606 3.124 -1.787", "N 0.606 -3.124 -1.787", "N -1.904 1.576 -2.693", "N -1.904 -1.576 -2.693"]}, "run_times": ["r²SCAN+rVV10 relaxation of the unit cell in our DFT code, with starts or steps proposed by the learned potential PET-MAD, and its Berry phases (4 atoms): 26 s on 8 vCPUs (AMD EPYC).", "r²SCAN+rVV10 relaxations and elastic bands of a clean wall in our DFT code, with starts or steps proposed by the learned potential PET-MAD (36 atoms): 259 s on 8 vCPUs (AMD EPYC).", "r²SCAN+rVV10 single points in our DFT code, with a search for lower electronic states, 2 runs (36 to 216 atoms): 39 to 346 s each on 8 vCPUs (AMD EPYC).", "r²SCAN+rVV10 relaxations and elastic bands of the clean wall in the defect's cell, in our DFT code, with starts or steps proposed by the learned potential PET-MAD (216 atoms): 1,138 s on 16 vCPUs (AMD EPYC).", "r²SCAN+rVV10 relaxations of the defect with the wall at one place, in our DFT code, with starts or steps proposed by the learned potential PET-MAD, 6 runs (216 atoms): 112 to 151 s each on 16 vCPUs (AMD EPYC).", "r²SCAN+rVV10 relaxations in our DFT code, where the defect's forms at the wall's places differed, from each other's: 5 s on 16 vCPUs (AMD EPYC).", "r²SCAN+rVV10 elastic bands of one step of the wall, in our DFT code, with starts or steps proposed by the learned potential PET-MAD, 3 runs (216 atoms): 635 to 1,066 s each on 16 vCPUs (AMD EPYC).", "r²SCAN relaxation of the unit cell in our DFT code, with starts or steps proposed by the learned potential PET-MAD, and its Berry phases (4 atoms): 22 s on 8 vCPUs (AMD EPYC).", "r²SCAN single points in our DFT code, with a search for lower electronic states (216 atoms): 166 s on 8 vCPUs (AMD EPYC).", "PBEsol relaxation of the unit cell in our DFT code, with starts or steps proposed by the learned potential PET-MAD, and its Berry phases (4 atoms): 20 s on 8 vCPUs (AMD EPYC).", "PBEsol single points in our DFT code, with a search for lower electronic states (216 atoms): 149 s on 8 vCPUs (AMD EPYC).", "LDA relaxation of the unit cell in our DFT code, with starts or steps proposed by the learned potential PET-MAD, and its Berry phases (4 atoms): 17 s on 8 vCPUs (AMD EPYC).", "LDA single points in our DFT code, with a search for lower electronic states (216 atoms): 111 s on 8 vCPUs (AMD EPYC).", "HSE06 relaxation of the unit cell in our DFT code, with starts or steps proposed by the learned potential PET-MAD (4 atoms): 19 s on 8 vCPUs (AMD EPYC).", "HSE06 single points in our DFT code, with a search for lower electronic states, 2 runs (216 atoms): 57 to 95 s each on one H200.", "r²SCAN+rVV10 single points in our DFT code, with a search for lower electronic states (216 atoms): 284 s on 16 vCPUs (AMD EPYC).", "r²SCAN single points in our DFT code, with a search for lower electronic states (216 atoms): 273 s on 16 vCPUs (Intel Xeon).", "PBEsol single points in our DFT code, with a search for lower electronic states (216 atoms): 203 s on 16 vCPUs (AMD EPYC).", "LDA single points in our DFT code, with a search for lower electronic states (216 atoms): 173 s on 16 vCPUs (AMD EPYC)."]}